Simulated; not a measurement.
{"title": "Selective deposition: the packing of a layer of SiMe₂Cl₂ [dichlorodimethylsilane] on bare Cu(111)", "series": [{"series": "Selective deposition: a layer of SiMe₂Cl₂ [dichlorodimethylsilane] on each surface", "what_changes": "the surface"}, {"series": "Selective deposition: a layer of each inhibitor on bare Cu(111)", "what_changes": "the inhibitor"}], "layer": "a layer of SiC₂H₆Cl and Cl from SiMe₂Cl₂, held by Si–Cu and Cl–Cu bonds", "equation": "SiMe₂Cl₂ → SiC₂H₆Cl* + Cl*", "notation": "A star marks what is bound to the surface. The bonds to the face that are named or listed are only those of each molecule's largest fragment.", "method": {"slab": "The slab was cut from the bulk crystal, with 4 atomic layers. The lowest 2 are held at the bulk's places. Its pattern was then repeated in a wider cell. For this record DFT relaxed all but the 54 held atoms of the slab's 108 (Cu₁₀₈), in a periodic cell of 13.08 by 13.08 Å at 120° (1.48 nm²) that is 22.5 Å high.", "dft": "Plane-wave PAW DFT, with a cutoff of 510 eV (around which the plane waves fade out), a 2×2 mesh of k-points shifted from Γ by 0.5 and 0.5 of a step, Gaussian smearing of 0.2 eV and a dipole correction. Each gas is one molecule in a box, at the same cutoff. Structures were converged on r²SCAN+rVV10's own forces, nearly always to 0.04 eV/Å, and to 0.1 unless a doubt says otherwise, by our optimiser, in which a learned potential only chooses the next point. Each energy is then a single point with a search for lower electronic states, magnetic ones included. The values in optB88-vdW, rev-vdW-DF2 and RPBE are such single points on r²SCAN+rVV10's structures, and not those methods' own minima or saddles. RPBE has no dispersion term, so can put a state that dispersion binds, as it does a large adsorbed molecule, far too high.", "form": "Its form is the product of a first reaction on the clean face: a reaction in which its Si–Cl bond parts. Our rule on r²SCAN+rVV10's rates picked it as the likeliest to last, of the forms that were calculated.", "search": "Molecules were added one at a time, from 405 starts in all, which the potential PET-MAD (PET-MAD-S 1.6, learned from r²SCAN without spin), with D3(BJ) added, relaxed and ranked. The molecules could change their sites, and evenly spaced starts were tried too. The best were also annealed from 450 K with a second learned potential. At each listed coverage DFT took a few steps from the best few of each search, and relaxed the lowest. A lower packing may exist."}, "known_errors": ["This method's transition states missed our check against measurements: r²SCAN+rVV10 put 18 of 19, mostly of small molecules on silicon and metals, lower against the gas than experiments do, and was off by 0.38 eV on average (76% of their mean size, or 3.7 decades in a rate at 250 °C), and rev-vdW-DF2 by 0.30 eV (59%). A second check judged r²SCAN+rVV10's mean errors by pass marks that we fixed beforehand. Its measurements are mostly of small molecules, and its desorptions mostly of weakly bound ones, near 200 K. The 55 free-energy barriers to desorption from metals were 22% off, mostly too high, which passes, but is no better than guessing one value for all (rev-vdW-DF2 was 30% off, mostly too low, and misses). Without Au and Ag r²SCAN+rVV10's error is 32%, which would miss. The 31 on bare oxides and graphite were 18% off, which passes (rev-vdW-DF2 was 29% off, and misses). The 20 prefactors of desorption were 1.5 decades off, mostly too high, which only just passes, but is no better than guessing one value for all. The 16 free-energy barriers to a first reaction on metals were 26% off, mostly too low, which misses (rev-vdW-DF2 was 26% off, mostly too low, and misses). The 14 free-energy barriers to a layer's decomposition on metals were 51% off, mostly too high, which misses, and is no better than guessing one value for all (rev-vdW-DF2 was 50% off, and misses). The worst was four times too high, in a perfect layer that left its fragments no free site, and 3 more layers gave no value. The 10 chances that a precursor reacts at a collision were 4.2 decades off, too high in 8, which misses, and is no better than guessing one value for all (rev-vdW-DF2 was 4.0 decades off, too high in 8, and misses). About half of those references are our estimates from the dose that saturates a face, whereas the calculation is for its best site. The 12 chances that H₂ or CH₄ reacts at a collision with a metal were 1.6 decades off, too high in 12, which passes (rev-vdW-DF2 was 1.0 decades off, too high in 10, and passes). The 43 full layers' densities were 27% off, which misses. On metals the outcome was right for 42 of 43 molecules that react on heating, and 18 of 27 that leave whole, which misses. Another 5 of its slowest cases hadn't ended. No rate was checked for a precursor of Mo, Ru or Hf, on a native oxide, or for any precursor on a layer.", "Of 30 random early layers that were searched again, twice as hard and from another seed, 28 (nine on conductors) were compared in r²SCAN+rVV10, as the other two had since been given another form. The full layer's count changed in 10 (36%), by one molecule in seven and by two in three, so its density is rough. At the same coverage the mean energy of adding moved by 0.05 eV on average (4% of its mean size), either way. The first molecule's moved by over 0.1 eV in five, and by 0.69 eV (32%) at most.", "Every molecule takes one form, that of the first on the clean face, and counts only if it lies about as close to the face as that. Later reactions, such as further bonds to the face or cross-links, are left out, as are the barriers to adding each molecule. The cell holds a whole number of molecules, so the density comes in steps of 0.67 per nm². A real layer has disorder and gaps that so small a cell can't show.", "Energies are electronic ones, extrapolated to no smearing, with no zero-point, thermal or entropy terms and no spin–orbit coupling. They hold for this slab and coverage, and the slab's size wasn't varied for this case.", "These are calculated steps on ideal slabs, and no forecast of whether or where a film grows, even where the methods agree. A rule that we built on such steps called 22 of 50 published cases of selective deposition rightly (44%), where always saying “no selectivity” gets 25."], "coverages": {"about": "An energy of adding is the equation's, for each molecule that was added since the row before, and is negative where that is favourable. Heights are those of each molecule's top atom above the clean face's four highest heavy atoms. The hidden share and the widest opening (a circle's diameter) are of the molecules' van der Waals spheres, seen from straight above. The spacing is the mean distance to the nearest molecule's foot. Charges are Bader's, for each molecule's largest fragment. All but the energies are r²SCAN+rVV10's.", "in_order": [{"molecules": 0, "per_nm2": 0.0, "dipole_e_Å": 0.01, "work_function_eV": 4.94}, {"molecules": 1, "per_nm2": 0.7, "energy_of_adding_eV": {"r²SCAN+rVV10": -1.19, "rev-vdW-DF2": -0.73, "optB88-vdW": -0.75, "RPBE": 0.66}, "bonds_to_the_face": {"Si–Cu": {"for_each_molecule": 2.0, "mean_Å": 2.48}, "Cl–Cu": {"for_each_molecule": 1.0, "mean_Å": 2.54}}, "heights_Å": [4.1], "spacing_Å": 13.1, "hidden_share": 0.29, "widest_opening_Å": 7.1, "charge_e": -0.04, "dipole_e_Å": 0.23, "work_function_eV": 4.68}, {"molecules": 2, "per_nm2": 1.3, "bonds_to_the_face": {"Si–Cu": {"for_each_molecule": 2.0, "mean_Å": 2.48}, "Cl–Cu": {"for_each_molecule": 1.0, "mean_Å": 2.55}}, "heights_Å": [4.1, 4.2], "spacing_Å": 5.5, "hidden_share": 0.57, "widest_opening_Å": 6.3, "charge_e": -0.05, "dipole_e_Å": 0.35, "work_function_eV": 4.51}, {"molecules": 3, "per_nm2": 2.0, "is": "the full layer", "bonds_to_the_face": {"Si–Cu": {"for_each_molecule": 2.0, "mean_Å": 2.48}, "Cl–Cu": {"for_each_molecule": 1.0, "mean_Å": 2.57}}, "heights_Å": [4.1, 4.1, 4.2], "spacing_Å": 5.7, "hidden_share": 0.86, "widest_opening_Å": 1.3, "charge_e": -0.04, "dipole_e_Å": 0.44, "work_function_eV": 4.41}, {"molecules": 4, "per_nm2": 2.7, "is": "one more than the full layer", "bonds_to_the_face": {"Si–Cu": {"for_each_molecule": 1.0, "mean_Å": 2.31}, "Cl–Cu": {"for_each_molecule": 0.8, "mean_Å": 2.51}}, "heights_Å": [4.4, 4.5, 4.5, 4.5], "spacing_Å": 5.1, "hidden_share": 0.99, "widest_opening_Å": 0.2, "charge_e": 0.02, "dipole_e_Å": 0.48, "work_function_eV": 4.36}]}, "full_layer": {"criterion": "By our own criterion the layer is full once further molecules would each gain over 0.5 eV less than the first, on average. That is the least limit that we use.", "molecules": 3, "per_nm2": 2.0, "count_by_each_method_among_the_listed_coverages": {"r²SCAN+rVV10": 3, "rev-vdW-DF2": 3, "optB88-vdW": 3, "RPBE": 3}}, "values": [{"quantity": "the energy of adding the first molecule", "eV": {"r²SCAN+rVV10": -1.19, "rev-vdW-DF2": -0.73, "optB88-vdW": -0.75, "RPBE": 0.66}, "agreement": "The slab's 3 methods with dispersion agree on the sign, and span 0.46 eV, or 39% of r²SCAN+rVV10's value. RPBE, without dispersion, has the opposite sign to r²SCAN+rVV10."}, {"quantity": "the mean energy of adding a molecule, up to the full layer", "eV": {"r²SCAN+rVV10": -1.33, "rev-vdW-DF2": -0.87, "optB88-vdW": -0.91, "RPBE": 0.7}, "agreement": "The slab's 3 methods with dispersion agree on the sign, and span 0.46 eV, or 35% of r²SCAN+rVV10's value. RPBE, without dispersion, has the opposite sign to r²SCAN+rVV10."}], "notes": ["On a 3×3 mesh of k-points, r²SCAN+rVV10 moves the first molecule's energy by -0.03 eV (2%).", "On a 3×3 mesh of k-points, r²SCAN+rVV10 moves the full layer's mean energy by -0.01 eV (1%)."], "structure": {"about": "The full layer as r²SCAN+rVV10 relaxed it, in Å, without the hydrogens on carbon. The vacuum lies along +z.", "cell_in_the_plane": [[13.08, 0.0], [-6.54, 11.33]], "molecules": ["Si 12.41 -1.42 14.27; C 14.01 -1.18 15.22; C 11.42 -2.70 15.23; Cl 11.34 0.41 14.79; Cl 7.99 6.27 13.99", "Si 6.41 0.85 14.27; C 7.37 -0.45 15.23; C 4.81 1.13 15.21; Cl 7.52 2.66 14.75; Cl -2.22 8.76 14.03", "Si -0.08 4.72 14.27; C 0.95 3.46 15.21; C -1.69 4.88 15.21; Cl 0.92 6.59 14.77; Cl 4.38 5.01 14.01"], "atoms_of_the_face_that_they_are_bonded_to": "Cu -1.41 4.98 12.17; Cu 0.70 3.77 12.16; Cu 2.88 5.01 12.16; Cu 5.07 3.72 12.16; Cu 7.27 4.99 12.14; Cu -5.87 10.08 12.17; Cu 5.10 1.22 12.16; Cu 7.29 2.48 12.23; Cu -3.67 8.84 12.15; Cu -1.45 10.08 12.19; Cu 7.24 0.00 12.15; Cu -3.59 6.24 12.15; Cu -1.44 7.53 12.16; Cu 11.61 0.00 12.23; Cu 0.73 6.28 12.23; Cu 5.08 8.85 12.17; Cu 5.05 6.32 12.14; Cu 7.24 7.58 12.17"}, "notes_on_the_results": {"doubts": ["By r²SCAN+rVV10 this form wouldn't be taken up in 100 s at 100 Pa and then stay for a second, between 100 and 300 °C, so the layer may not form."]}, "run_times": ["search for a layer's packing with the learned potential PET-MAD and D3(BJ), 5 runs (119 to 163 atoms): 387 to 782 s each on 32 vCPUs (AMD EPYC).", "r²SCAN+rVV10 relaxation, with the learned potential PET-MAD choosing the steps, 3 runs (108 to 130 atoms): 70 to 189 s each on 16 vCPUs (AMD EPYC, Intel Xeon).", "r²SCAN+rVV10 single point, with a search for lower electronic states, 7 runs (108 to 152 atoms): 574 to 2,184 s each on 16 vCPUs (AMD EPYC, Intel Xeon).", "anneals by molecular dynamics, and relaxations with a learned potential, and not DFT, 4 runs (119 to 152 atoms): 117 to 190 s each on one shared H100.", "r²SCAN+rVV10 start of a relaxation, with the learned potential PET-MAD choosing the steps, 20 runs (119 to 152 atoms): 112 to 491 s each on 16 vCPUs (AMD EPYC, Intel Xeon).", "r²SCAN+rVV10 relaxation of a molecule in the DFT code, with the learned potential PET-MAD choosing the steps (11 atoms): 42 s on 8 vCPUs (Intel Xeon).", "r²SCAN+rVV10 single point of a molecule in the DFT code, with a search for lower electronic states (11 atoms): 67 s on 8 vCPUs (Intel Xeon).", "search for a layer's weakest molecule with the learned potential PET-MAD and D3(BJ) (141 atoms): 30 s on 16 vCPUs (AMD EPYC).", "rev-vdW-DF2 single point, with a search for lower electronic states, 6 runs (108 to 152 atoms): 464 to 1,452 s each on 16 vCPUs (AMD EPYC, Intel Xeon).", "optB88-vdW single point, with a search for lower electronic states, 6 runs (108 to 152 atoms): 463 to 1,232 s each on 16 vCPUs (Intel Xeon).", "RPBE single point, with a search for lower electronic states, 6 runs (108 to 152 atoms): 445 to 811 s each on 16 vCPUs (AMD EPYC, Intel Xeon).", "rev-vdW-DF2 single point of a molecule in the DFT code, with a search for lower electronic states (11 atoms): 18 s on 8 vCPUs (AMD EPYC).", "optB88-vdW single point of a molecule in the DFT code, with a search for lower electronic states (11 atoms): 17 s on 8 vCPUs (AMD EPYC).", "RPBE single point of a molecule in the DFT code, with a search for lower electronic states (11 atoms): 18 s on 8 vCPUs (Intel Xeon).", "r²SCAN+rVV10 single point, with a search for lower electronic states, 3 runs (108 to 141 atoms): 762 to 1,950 s each on 32 vCPUs (AMD EPYC, Intel Xeon)."]}